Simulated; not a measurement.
{"formula": "RbNa2Cd2F7", "space_group": "I4/mmm", "property": "effective masses", "method": {"name": "r²SCAN without spin–orbit coupling or phonons, as the bare bands' conductivity masses, averaged over each edge's carriers at 300 K", "program": "The DFT code and BoltzTraP2 26.3.1", "known_error": "In our tests against HSE06 with spin–orbit coupling, r²SCAN's mean masses were 8% off for the electrons of 12 semiconductors and 13% off for the holes of nine, which were mostly too light."}, "notes": ["A carrier's mass is the harmonic mean over directions.", "The distance to the next band is the least at one k-point, among the states within 0.1 eV of the edge.", "Values are capped at 50 mₑ. A heavier mass is only rough, and the interpolation's noise can make it far too light.", "Coordinates of k are in the reciprocal axes of the conventional cell.", "The remaining notes are on the crystal's structure and ground state.", "The gap of a halide in r²SCAN is typically 25 to 35% too narrow, by our tests."], "structure": {"cell": {"a": 4.469, "c": 18.592}, "sites": [["Rb", "2a", 0, 0, 0], ["Na", "4d", 0, 0.5, 0.25], ["Cd", "4e", 0, 0, 0.383], ["F", "2b", 0, 0, 0.5], ["F", "4e", 0, 0, 0.2638], ["F", "8g", 0, 0.5, 0.1202]], "relaxed_in": "r²SCAN", "starting_structure": "a calculated one from the Alexandria database"}, "values": {"electron_mass_mₑ": 0.51, "electron_masses_by_direction_mₑ": {"in the ab plane": 0.49, "along c": 0.54}, "electron_density_of_states_mass_mₑ": 0.5, "effective_density_of_conduction_states_at_300_K_per_cm3": 9e+18, "conduction_bottom_at": "Γ", "distance_to_the_next_conduction_band_eV": 1.66, "hole_mass_mₑ": 1.1, "hole_masses_by_direction_mₑ": {"in the ab plane": 0.74, "along c": "over 50"}, "hole_density_of_states_mass_mₑ": 3.5, "effective_density_of_valence_states_at_300_K_per_cm3": 1.6e+20, "valence_top_at": "zone-boundary point k = (0.5, 0.5, 0.5)", "distance_to_the_next_valence_band_eV": 0.0}, "ground_state": {"method": "r²SCAN", "program": "dft", "energy_above_hull_meV_per_atom": 26, "magnetic_order": "none"}, "notes_on_the_results": {"notes": ["Holes, whose edge lies at the zone-boundary point k = (0.5, 0.5, 0.5): 0.74 mₑ in the ab plane and over 100000 along c, with a harmonic mean of 1.10. Their density-of-states mass, with all bands and valleys, is 3.49 mₑ. Two bands meet at the edge, to within 5 meV."]}, "run_times": {"this_property": ["r²SCAN single point with band energies, 2 runs (12 atoms, 75 k-points): 6 s (bands at 1 k-point) and 9 s (bands at 48 k-points) on 4 vCPUs (Intel Xeon).", "r²SCAN single point with band energies, 4 runs (12 atoms, 75 k-points): from 6 s (bands at 190 k-points) to 19 s (bands at 320 k-points) on 16 vCPUs, summing to 41 s.", "BoltzTraP2, band interpolation and Boltzmann transport (12 atoms, 4 bands, 360 irreducible k-points): 4 s on 4 vCPUs (Intel Xeon).", "Together these used 12 vCPU-minutes."]}}